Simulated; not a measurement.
{"formula": "K2TeBr6", "space_group": "Fm-3m", "property": "relaxed structure and formation energy", "method": {"name": "r²SCAN+rVV10", "program": "dft"}, "notes": ["A learned potential took the relaxation's first steps, and DFT finished it. No distortion of lower symmetry was looked for, except any that an order of spins or orbitals brings, so the crystal may be unstable against one.", "The values with spin–orbit coupling rest on a further run, with no atom moved. All the others leave it out.", "The hull is built from a list of measured and predicted phases of these elements, in the same method. Most of those were relaxed by a learned potential and then loosely by DFT, which in a few left the potential's cell as it was.", "The formation energy is relative to bcc K, trigonal Te and solid Br₂.", "A real form can lie above another if it is made at high pressure or temperature. DFT can also misrank two forms, as r²SCAN puts rutile above anatase, and hcp Co above bcc.", "The gap of a halide in r²SCAN+rVV10 is typically 25 to 35% too narrow, by our tests."], "caution": "Some of these results are doubtful; see the notes after them.", "structure": {"cell": {"a": 10.621}, "sites": [["K", "8c", 0.25, 0.25, 0.25], ["Te", "4a", 0, 0, 0], ["Br", "24e", 0.2541, 0, 0]], "relaxed_in": "r²SCAN+rVV10", "before_relaxation": {"source": "a calculated one from the Materials Project", "space_group": "Fm-3m", "cell": {"a": 10.933}, "sites": [["K", "8c", 0.25, 0.25, 0.25], ["Te", "4a", 0, 0, 0], ["Br", "24e", 0.2497, 0, 0]]}}, "values": {"formation_energy_eV_per_atom": -1.131, "energy_above_hull_meV_per_atom": 23, "cohesive_energy_eV_per_atom": 2.6, "band_gap_eV": 1.98, "gap_is_direct": false, "least_direct_gap_eV": 2.31, "density_g_per_cm3": 3.8, "volume_Å3_per_atom": 33.28, "magnetic_order": "none", "formation_energy_with_spin_orbit_eV_per_atom": -1.124, "band_gap_with_spin_orbit_eV": 1.89, "least_direct_gap_with_spin_orbit_eV": 2.21, "dimensions_of_bonding": 3, "is_polar": false, "nearest_neighbours_Å": {"Te–Br": 2.7, "K–Br": 3.76}, "neighbours": {"K": "12 Br at 3.76 Å [KBr₁₂ cuboctahedron]", "Te": "6 Br at 2.70 Å [TeBr₆ octahedron]", "Br": "1 Te at 2.70 Å and 4 K at 3.76 Å"}, "lowest_mixture_of_other_formulas": [{"formula": "TeBr4", "space_group": "C2/c", "share_of_atoms": 0.556, "formation_energy_eV_per_atom": -0.4, "structure_is_from": "the Materials Project"}, {"formula": "KBr", "space_group": "Fm-3m", "share_of_atoms": 0.444, "formation_energy_eV_per_atom": -1.979, "structure_is_from": "the Materials Project"}], "energy_above_that_mixture_meV_per_atom": -29}, "measured": ["Measured on K2TeBr6 (P21/c): optical gap 2.17 eV (optical).", "Measured: volume 34.47 Å³/atom (diffraction)."], "notes_on_the_results": {"notes": ["The crystal lies 23 meV per atom above another structure of this formula, a measured one (COD 2107057) in space group P2_1/c. That structure has a formation energy of −1.154 eV per atom and 33.4 Å³ per atom, and is listed with 18 atoms in its primitive cell. On its own mesh of k-points, that structure's gap is 2.4 eV in r²SCAN+rVV10.", "The relaxed crystal is itself among the listed phases, one from the Materials Project, and the Materials Project or the COD lists a sample in its space group.", "No moments survive from a start with parallel spins.", "The band gap is indirect, from X to L. The least direct gap lies at L."], "on_the_method": {"known_error": "On compounds with a large volume per atom in our tests, it missed measured formation enthalpies by 0.06 eV per atom and volumes by 1.7% on average. Its competing phases and elements may have used any of our builds. Put on one zero, their energies agreed within 0.13 meV per atom in nine of ten, but about one magnetic run in fifty ended in another state."}}, "run_times": {"relaxation_and_ground_state": ["r²SCAN+rVV10 single point, 2 runs (9 atoms, 3×3×3 k-mesh): 4 s and 7 s (spin-polarised) on 4 vCPUs (AMD EPYC).", "r²SCAN+rVV10 relaxation, 2 runs (9 atoms): 7 s (5×5×5 k-mesh, 2 steps) and 9 s (3×3×3 k-mesh, 6 steps) on 4 vCPUs (AMD EPYC).", "r²SCAN+rVV10 single point with band energies, 2 runs (9 atoms, 3×3×3 k-mesh): 6 s (bands at 22 k-points) and 6 s (bands at 6 k-points) on 4 vCPUs (AMD EPYC).", "r²SCAN+rVV10+SOC single point with band energies (9 atoms, 3×3×3 k-mesh, bands at 9 k-points): 6 s on 16 vCPUs (AMD EPYC).", "Together these used 4.2 vCPU-minutes."]}}